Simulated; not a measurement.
{"formula": "Ca3AlP3", "space_group": "Pnma", "property": "spin–orbit splittings at the band edges", "method": {"name": "r²SCAN with spin–orbit coupling", "program": "dft", "known_error": "In our tests on 11 semiconductors with no atom heavier than tellurium, r²SCAN's split-off energies were typically 5% under the measured ones (in Carrier and Wei, arXiv:cond-mat/0403409), while its gaps are usually too narrow, and its spin splittings have had only one test against measurement (Sakano et al., arXiv:1205.3005)."}, "notes": ["The bands, and so the gap, were made self-consistent with spin–orbit coupling, with no atom moved.", "The crystal has an inversion, which with time reversal keeps every level twofold, so no band's spins are split.", "The remaining notes are on the crystal's structure and ground state.", "The gap in r²SCAN is typically 20 to 30% too narrow, by our tests."], "caution": "The crystal's structure or ground state is in some doubt; see the notes after the results.", "values": {"r²SCAN_gap_without_the_coupling_eV": 1.2, "r²SCAN_gap_with_the_coupling_eV": 1.2, "valence_top_at": "Γ", "conduction_bottom_at": "Γ", "valence_spin_splitting_meV": 0, "valence_spin_splitting_coefficient_α_eV_Å": 0, "conduction_spin_splitting_meV": 0, "conduction_spin_splitting_coefficient_α_eV_Å": 0}, "structure": {"cell": {"a": 11.985, "b": 4.072, "c": 13.081}, "sites": [["Ca", "4c", 0.0716, 0.25, 0.1043], ["Ca", "4c", 0.2732, 0.25, 0.2902], ["Ca", "4c", 0.3548, 0.25, 0.001], ["Al", "4c", 0.0568, 0.25, 0.7027], ["P", "4c", 0.0414, 0.25, 0.3506], ["P", "4c", 0.0976, 0.25, 0.8822], ["P", "4c", 0.24, 0.25, 0.6271]], "relaxed_in": "r²SCAN", "starting_structure": "a calculated one from the Alexandria database"}, "ground_state": {"method": "r²SCAN", "program": "dft", "energy_above_hull_meV_per_atom": 0, "magnetic_order": "none"}, "notes_on_the_results": {"notes": ["Without the coupling, neither edge is a threefold level that lies clear of the other bands, so no split-off energy is given.", "The remaining notes are on the crystal's structure and ground state.", "Learned potentials relaxed some other structures of this formula and put them higher, and DFT didn't calculate them, so one may still be lower."]}, "run_times": {"this_property": ["r²SCAN+SOC single point with band energies (28 atoms, 20 k-points, with a search for the band edges over many further k-points): 34 s on 16 vCPUs (AMD EPYC)."]}}